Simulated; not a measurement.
{"formula": "C2H8MnN10", "space_group": "P2_1", "property": "magnetocrystalline anisotropy and orbital moments", "method": {"name": "r²SCAN with spin–orbit coupling, in the projected form, by second variation, without the spins' canting", "program": "dft", "known_error": "On insulators with first-row d³ or high-spin d⁵ ions in our tests, it missed the measured anisotropy by up to 0.35 meV per magnetic atom. On eight of those in the DFT code, second variation missed by up to 0.13 meV, which was half of that crystal's measured value, and gave the wrong sign for one with a tiny anisotropy. r²SCAN has no unique form for spins that can tilt. On 60 random magnets with small cells, in the DFT code but with older PAW data and coarser k-meshes, the spin–orbit part in its multicollinear form, which we trust less, differed from the projected form's by a median of 21%, and had the other sign for 6."}, "notes": ["The anisotropy is for 0 K, and includes the dipolar energy.", "The remaining notes are on the crystal's structure and ground state.", "r²SCAN makes azides too stable beside N₂. So an azide can seem stable though the real one would release energy by giving off N₂.", "Without a U, the gap in r²SCAN+rVV10 of a compound with moments on an open d shell can be several times too narrow.", "r²SCAN+rVV10 can choose the wrong magnetic order, or give one to a crystal that really has none."], "caution": "Some of these results are doubtful; see the notes after them.", "structure": {"cell": {"a": 6.088, "b": 9.895, "c": 6.912, "beta": 93.94}, "sites": [["Mn", "2a", 0.0899, 0.001, 0.2579], ["C", "2a", 0.3766, 0.4044, 0.273], ["C", "2a", 0.5002, 0.1338, 0.8166], ["N", "2a", 0.0268, 0.1224, 0.5105], ["N", "2a", 0.0261, 0.174, 0.0684], ["N", "2a", 0.059, 0.728, 0.4773], ["N", "2a", 0.0705, 0.7731, 0.9691], ["N", "2a", 0.1487, 0.832, 0.4635], ["N", "2a", 0.1669, 0.8736, 0.0121], ["N", "2a", 0.2495, 0.4352, 0.7818], ["N", "2a", 0.4058, 0.4915, 0.733], ["N", "2a", 0.4358, 0.9991, 0.739], ["N", "2a", 0.4382, 0.0495, 0.3146], ["H", "2a", 0.2495, 0.4527, 0.3527], ["H", "2a", 0.3123, 0.3817, 0.126], ["H", "2a", 0.3216, 0.9559, 0.8257], ["H", "2a", 0.359, 0.0113, 0.6036], ["H", "2a", 0.3523, 0.1927, 0.8342], ["H", "2a", 0.3981, 0.6839, 0.2852], ["H", "2a", 0.4072, 0.6204, 0.0447], ["H", "2a", 0.4356, 0.3124, 0.3458]], "relaxed_in": "r²SCAN+rVV10", "starting_structure": "a measured one from the Crystallography Open Database"}, "values": {"anisotropy_constant_MJ_per_m3": 0.0018, "anisotropy_energy_meV_per_magnetic_atom": 0.0023, "easy_axis": "[0.03 0 1]", "hard_axis": "[1 0 0.03]", "direction_is_clear_of_the_known_error": false}, "ground_state": {"method": "r²SCAN+rVV10", "program": "dft", "energy_above_hull_meV_per_atom": 297, "magnetic_order": "antiferromagnetic"}, "notes_on_the_results": {"notes": ["In the calculated order, spins are opposed in all of the Mn–Mn pairs at 6.09 Å and in all at 6.11 Å. The real crystal's pattern can be another.", "Spin–orbit coupling is added to the collinear state by second variation. In r²SCAN the spin moments within atomic spheres are Mn ±4.09 μB. Without spin–orbit coupling, and on a rough k-mesh, the gap is about 2.8 eV.", "The easiest direction comes out as [0.03 0 1]. Spins along b cost 0.0023 meV per magnetic atom more, and along [1 0 0.03], the hardest, 0.0182. The barrier between the first two is K = 0.0018 MJ/m³. K is less than semilocal functionals usually miss by in an insulator, so which direction is easier isn't settled.", "In meV per magnetic atom, the energy along b less that along [0.03 0 1] is made of −0.0084 from spin–orbit coupling in second variation and +0.0107 from the dipolar fields between the atoms (without a sample's shape). Half the change in each element's spin–orbit energy is Mn +0.0009, C +0.0000, N −0.0093, H +0.0000. That splits what two elements cause together equally between them, and would add up to the first part if second order were exact.", "Orbital moments projected on orthogonalised (Löwdin) atomic orbitals are all under 0.002 μB.", "The dipolar part is summed over the spin density of the run without spin–orbit coupling. It leaves out each atom's field on itself, taking an atom to be all the points that lie nearest to it. With touching spheres as the atoms, it would be +0.0105 meV per magnetic atom, in place of +0.0107.", "In its projected form, r²SCAN sees the spin density only along the direction that is being tested, so a tilt of the spins away from that direction has no exchange field. Symmetry lets the spins cant when they lie along some of these directions. The projected form leaves out the energy of that canting, which can exceed the whole anisotropy, and reverse its sign. Second variation in the multicollinear form, which includes canting but can also give an ion a false anisotropy, above all one of spin ½, would make the whole energy along b less that along [0.03 0 1] +0.0022 meV per magnetic atom, in place of +0.0023.", "The finest k-mesh has 144 points, with a smearing of 0.05 eV. The directions are compared by their free energies at that smearing. The PAW data and the cutoff, of 561 eV, are the defaults of the DFT code.", "The remaining notes are on the crystal's structure and ground state.", "Its volume ends 7% smaller than in the measured structure from which it began."]}, "run_times": {"this_property": ["r²SCAN single point (84 atoms, 18 k-points, spin-polarised): 4.8 min on 8 vCPUs (Intel Xeon).", "NumPy and SciPy, dipolar sum over the spin density: 4.8 min on 8 vCPUs (Intel Xeon).", "r²SCAN single point with force-theorem magnetic anisotropy, continued from the converged state, 3 runs (84 atoms, 18 k-points, spin-polarised): from 4.2 min to 22 min (144-point k-mesh for the non-self-consistent bands) on 8 vCPUs (Intel Xeon), summing to 43 min.", "Together these used 7.0 vCPU-hours."]}}